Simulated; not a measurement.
{"material": "PtSe₂ on SnS₂, parallel", "series": ["One layer on SnS₂, parallel, on a common lattice: the upper layer changes", "PtSe₂ on one layer, parallel, on a common lattice: the lower layer changes"], "method": "Plane-wave PAW DFT in VASP, with static nuclei and a dipole correction, for a free-standing stack. It's relaxed in r²SCAN+rVV10 at 400 eV and 12×12 k-points, and again in each of rev-vdW-DF2, optB86b-vdW and LDA, on that method's own lattice. The layers are strained to one lattice, at which their tensions cancel, so there is no moiré. HSE06-D3(BJ) gives single points on the r²SCAN+rVV10 structures, at 350 eV and 9×9 k-points. Levels are generalised Kohn–Sham ones, on the mesh and the lines of symmetry, or for HSE06 on its mesh and at the main method's edges and valleys. Spin–orbit coupling is left out unless it's named, and starts with spin were tried in r²SCAN+rVV10. Each layer's type of structure is assumed, and it may never have been made in that form. The whole upper layer is shifted along the cell's long diagonal, and at each shift only its mean place in the plane is held. Each stacking keeps its symmetry, which in the hollows is threefold. Barriers and stresses are read from a Fourier series through those energies and slopes. Real bilayers switch by moving their walls, so the barrier gives no coercive field. The FFT grids are set by hand, so that compared runs share them, and VASP warns wherever one is under its accurate size.", "definitions": "In the eclipsed stacking the facing anions lie over each other, and the hollow ones are a third and two thirds of the cell's long diagonal from it. A stacking's letters are its planes' sites from the bottom, with capitals for the anions and a space between layers. Two layers are parallel if the sites run the same way from the first plane of each to its second. The binding energy is against the layers alone on the same lattice, per area of one interface, and a spacing is between the facing planes of atoms. The potential's step is the electrostatic potential in the vacuum above less that below, and so is positive where the dipole points up. An electron's vacuum level is that much higher below than above. The polarisation is the dipole per area, which is ε₀ times the step. The moved electrons are those that cross the middle of a gap as the layers are put together.", "known_errors": ["Against measurements, r²SCAN+rVV10's mean absolute error, as a share of their mean, is 16% for the steps of BN's and four dichalcogenides' parallel stacks of 2 to 6 layers (chiefly Wang et al., arXiv:2108.07659, and Cao et al., arXiv:2407.20303; 14 values, mostly too low; 18% in changes between like cases, with 13 of 16 the right way; mark met); 2.8% for a BN bilayer's steps up to 1.7 GPa (arXiv:2609.30491; 5 values, mostly too high; 13% in changes between like cases, with 10 of 10 the right way; mark met); 6% for the splittings at K between the layers of WSe₂ (2 values; 36% in changes between like cases, with 1 of 1 the right way; mark met); 7% for bilayers' shear modes (10 values, mostly too low; 29% in changes between like cases, with 4 of 4 the right way; mark met); 6% for their breathing modes (7 values, mostly too low; 48% in changes between like cases, with 5 of 5 the right way; mark met); 51% for a shear wall's width in WS₂ (Weston et al., arXiv:1911.12664, who don't define it; 1 value, too high; mark missed); 0.3% for hexagonal layers' lattice constants, against their bulk crystals' (11 values, mostly too high; 2.2% in changes between like cases, with 53 of 53 the right way; mark met); 1.6% for the distances between layers' middles, against their bulk crystals' (13 values, mostly too high; 3.4% in changes between like cases, with 67 of 67 the right way; mark met). The marks are our own, and were set beforehand.", "Barriers and binding energies weren't checked against measurements. In an early sample of these bilayers, the bridge's energy differs from the RPA's by 6% (40 cases, and 30% at worst) in r²SCAN+rVV10, and by 77% (40 cases, mostly above, and 124% at worst) in HSE06-D3(BJ). Neither the RPA nor HSE06-D3(BJ) has its own spacings, on which that energy depends steeply.", "The LDA has no long-range dispersion. Its binding energies in an early sample of bilayers differ from r²SCAN+rVV10's by 34% (144 cases, mostly below, and 50% at worst).", "In an early sample, Quantum ESPRESSO differs from VASP by 7% (47 cases, mostly below, and at worst −9.9 against +1.9 mV) in the step, and 11% (56 cases, mostly below, and 18% at worst) in the bridge's energy. Each such percentage is the sum of the differences' sizes over the sum of the values'. A later case can differ by more than the sample's worst.", "A Janus layer's own step differs between the codes through Quantum ESPRESSO's potentials, which were made for PBE. In one MoSSe layer its step is 11% under VASP's with PseudoDojo's and 5% over with SG15's, while harder potentials move VASP's by under 2%.", "Band edges and gaps weren't checked against measurements. These methods' gaps, HSE06's included, are usually under a free layer's quasiparticle gap."], "layers_from_the_bottom": [{"layer": "SnS₂", "structure": "octahedral (T)", "r²SCAN+rVV10": {"own_lattice_constant_A": 3.655, "strain_percent": 0.45, "size_of_its_own_step_V": 0.0}}, {"layer": "PtSe₂", "structure": "octahedral (T)", "r²SCAN+rVV10": {"own_lattice_constant_A": 3.687, "strain_percent": -0.43, "size_of_its_own_step_V": 0.0}}], "symmetry": "The two hollow stackings aren't related by symmetry, so they can differ in energy, and their dipoles needn't be opposite.", "lattice_constant_A": {"r²SCAN+rVV10": 3.671, "rev-vdW-DF2": 3.695, "optB86b-vdW": 3.69, "LDA": 3.649}, "binding_energy_in_the_lower_hollow_meV_per_A2": {"r²SCAN+rVV10": 17.52, "LDA": 13.8}, "stackings": {"first hollow": {"sites": "AbC AbC", "spacing_A": {"r²SCAN+rVV10": 3.031, "rev-vdW-DF2": 2.798, "optB86b-vdW": 2.816, "LDA": 2.553}, "potential's_step_mV": {"r²SCAN+rVV10": -70.4, "rev-vdW-DF2": 10.2, "optB86b-vdW": 7.0, "LDA": -16.5, "HSE06-D3(BJ)": -76.9}, "upward_force_left_on_the_upper_layer_eV_per_A_per_cell": {"HSE06-D3(BJ)": -0.118}, "electrons_moved_up_1e12_per_cm2": {"r²SCAN+rVV10": [1.16]}, "shear_mode_of_rigid_layers_per_cm": {"r²SCAN+rVV10": 17.4, "rev-vdW-DF2": 21.4, "optB86b-vdW": 21.0, "LDA": 27.3}, "breathing_mode_of_rigid_layers_per_cm": {"r²SCAN+rVV10": 26.2, "rev-vdW-DF2": 26.8, "optB86b-vdW": 26.7, "LDA": 29.3}, "gap_eV": {"r²SCAN+rVV10": 0.674, "LDA": 0.23, "HSE06": 1.015}, "valence_and_conduction_edges_against_the_vacuum_above_eV": {"r²SCAN+rVV10": [-5.939, -5.265], "LDA": [-5.633, -5.404], "HSE06": [-6.067, -5.052]}, "their_places": {"r²SCAN+rVV10": ["0.10 of the way from Γ to K, with 0% and 100% on the layers from the bottom", "M, with 95% and 5% on the layers from the bottom"], "rev-vdW-DF2 with spin–orbit coupling": ["0.31 of the way from Γ to K, with 13% and 87% on the layers from the bottom", "M, with 91% and 9% on the layers from the bottom"], "HSE06": ["Γ, with 0% and 100% on the layers from the bottom", "M, with 96% and 4% on the layers from the bottom"]}}, "second hollow": {"sites": "AbC BcA", "energy_over_the_first_hollow_meV_per_cell": {"r²SCAN+rVV10": -7.08, "rev-vdW-DF2": 1.57, "optB86b-vdW": 0.75, "LDA": 4.33, "HSE06-D3(BJ)": 0.93}, "spacing_A": {"r²SCAN+rVV10": 3.058, "rev-vdW-DF2": 2.915, "optB86b-vdW": 2.923, "LDA": 2.759}, "potential's_step_mV": {"r²SCAN+rVV10": 11.1, "rev-vdW-DF2": 83.4, "optB86b-vdW": 80.0, "LDA": 74.1, "HSE06-D3(BJ)": 1.4}, "upward_force_left_on_the_upper_layer_eV_per_A_per_cell": {"HSE06-D3(BJ)": -0.116}, "electrons_moved_up_1e12_per_cm2": {"r²SCAN+rVV10": [-1.31]}, "shear_mode_of_rigid_layers_per_cm": {"r²SCAN+rVV10": 17.6, "rev-vdW-DF2": 18.4, "optB86b-vdW": 18.4, "LDA": 20.8}, "breathing_mode_of_rigid_layers_per_cm": {"r²SCAN+rVV10": 29.7, "rev-vdW-DF2": 31.3, "optB86b-vdW": 31.1, "LDA": 35.2}, "gap_eV": {"r²SCAN+rVV10": 0.73, "rev-vdW-DF2": 0.419, "optB86b-vdW": 0.429, "LDA": 0.371, "HSE06": 1.077}, "valence_and_conduction_edges_against_the_vacuum_above_eV": {"r²SCAN+rVV10": [-5.928, -5.198], "rev-vdW-DF2": [-5.833, -5.414], "optB86b-vdW": [-5.784, -5.355], "LDA": [-5.756, -5.384], "HSE06": [-6.058, -4.982]}, "their_places": {"r²SCAN+rVV10": ["0.16 of the way from Γ to M, with 0% and 100% on the layers from the bottom", "M, with 98% and 2% on the layers from the bottom"], "rev-vdW-DF2 with spin–orbit coupling": ["Γ, with 0% and 100% on the layers from the bottom", "M, with 96% and 4% on the layers from the bottom"], "HSE06": ["Γ, with 0% and 100% on the layers from the bottom", "M, with 98% and 2% on the layers from the bottom"]}}, "bridge": {"sites": "midway between the hollows", "energy_over_the_first_hollow_meV_per_cell": {"r²SCAN+rVV10": 15.26, "LDA": 32.71, "HSE06-D3(BJ)": 32.21}, "spacing_A": {"r²SCAN+rVV10": 3.184, "LDA": 2.866}, "potential's_step_mV": {"r²SCAN+rVV10": -34.6, "LDA": 17.5, "HSE06-D3(BJ)": -40.3}, "upward_force_left_on_the_upper_layer_eV_per_A_per_cell": {"HSE06-D3(BJ)": -0.109}}, "eclipsed": {"sites": "AbC CaB", "energy_over_the_first_hollow_meV_per_cell": {"r²SCAN+rVV10": 80.28, "optB86b-vdW": 98.59, "LDA": 105.78, "HSE06-D3(BJ)": 145.15}, "spacing_A": {"r²SCAN+rVV10": 3.808, "rev-vdW-DF2": 3.706, "optB86b-vdW": 3.702, "LDA": 3.655}, "potential's_step_mV": {"r²SCAN+rVV10": -49.4, "rev-vdW-DF2": -37.6, "optB86b-vdW": -40.2, "LDA": -48.5, "HSE06-D3(BJ)": -46.2}, "upward_force_left_on_the_upper_layer_eV_per_A_per_cell": {"HSE06-D3(BJ)": -0.086}}}, "sliding_between_the_hollows": {"change_in_the_step_from_the_first_to_the_second_mV": {"r²SCAN+rVV10": 81.5, "rev-vdW-DF2": 73.2, "optB86b-vdW": 73.0, "LDA": 90.6, "HSE06-D3(BJ)": 78.2}, "half_the_change_in_polarisation_pC_per_m": {"r²SCAN+rVV10": 0.361, "rev-vdW-DF2": 0.324, "optB86b-vdW": 0.323, "LDA": 0.401, "HSE06-D3(BJ)": 0.346}, "methods_agree_on_that_change's_sign": "yes", "methods_agree_on_the_lower_hollow": "no", "barrier_from_the_lower_hollow_meV_per_cell": {"r²SCAN+rVV10": 22.6, "LDA": 32.89}, "barrier_from_the_lower_hollow_meV_per_A2": {"r²SCAN+rVV10": 1.936, "LDA": 2.852}, "barrier_from_the_higher_hollow_meV_per_cell": {"r²SCAN+rVV10": 15.52, "LDA": 28.56}, "largest_shear_stress_out_of_the_lower_hollow_MPa": {"r²SCAN+rVV10": 427.0, "optB86b-vdW": 497.0, "LDA": 754.0}}, "r²SCAN+rVV10_along_the_long_diagonal": {"shift_from_the_eclipsed_stacking_A": [0.0, 1.06, 2.12, 2.65, 3.18, 3.709, 4.239, 5.299], "energy_meV_per_cell": [80.28, 52.42, 0.0, 9.97, 15.26, 4.7, -7.08, 50.66], "spacing_A": [3.808, 3.509, 3.031, 3.119, 3.184, 3.124, 3.058, 3.499], "potential's_step_mV": [-49.4, -50.8, -70.4, -58.8, -34.6, -5.5, 11.1, -37.2]}, "r²SCAN+rVV10_structure_in_the_second_hollow": {"cell_A": [[3.1796, -1.8357, 0.0], [3.1796, 1.8357, 0.0], [0.0, 0.0, 23.0]], "fractional_positions": {"S": "0.0000 0.0000 0.3118; 0.6667 0.6667 0.4391", "Sn": "0.3333 0.3333 0.3754", "Se": "0.3333 0.3333 0.5721; 0.0000 0.0000 0.6881", "Pt": "0.6667 0.6667 0.6300"}}, "run_times": ["r²SCAN+rVV10 relaxation in VASP, 15 runs (3 to 6 atoms): 47 to 421 s each on 8 vCPUs (AMD EPYC, Intel Xeon).", "r²SCAN+rVV10 relaxation in VASP, 6 runs (6 atoms): 229 to 708 s each on 16 vCPUs (AMD EPYC).", "r²SCAN+rVV10 single point and bands in VASP, 2 runs (6 atoms): 163 to 228 s each on 16 vCPUs (AMD EPYC).", "r²SCAN+rVV10 single points in VASP, 2 runs (6 atoms): 376 to 631 s each on 8 vCPUs (AMD EPYC).", "rev-vdW-DF2 relaxation in VASP, 18 runs (3 to 6 atoms): 22 to 342 s each on 8 vCPUs (AMD EPYC, Intel Xeon).", "rev-vdW-DF2 single point and bands in VASP, 2 runs (6 atoms): 107 to 247 s each on 8 vCPUs (AMD EPYC).", "rev-vdW-DF2 single point and bands with spin–orbit coupling in VASP, 2 runs (6 atoms): 243 to 368 s each on 16 vCPUs (Intel Xeon).", "rev-vdW-DF2 single points in VASP, 2 runs (6 atoms): 296 to 349 s each on 8 vCPUs (AMD EPYC).", "optB86b-vdW relaxation in VASP, 18 runs (3 to 6 atoms): 33 to 475 s each on 8 vCPUs (AMD EPYC, Intel Xeon).", "optB86b-vdW single point and bands in VASP, 2 runs (6 atoms): 235 to 251 s each on 8 vCPUs (AMD EPYC).", "optB86b-vdW single points in VASP, 2 runs (6 atoms): 222 to 272 s each on 8 vCPUs (AMD EPYC, Intel Xeon).", "LDA relaxation in VASP, 18 runs (3 to 6 atoms): 15 to 512 s each on 8 vCPUs (AMD EPYC, Intel Xeon).", "LDA single point and bands in VASP, 2 runs (6 atoms): 101 to 147 s each on 8 vCPUs (AMD EPYC).", "LDA single points in VASP, 2 runs (6 atoms): 145 to 354 s each on 8 vCPUs (AMD EPYC).", "HSE06-D3(BJ) single point in VASP, 4 runs (6 atoms): 1,178 to 3,424 s each on 32 vCPUs (AMD EPYC, Intel Xeon).", "r²SCAN+rVV10 single points with spin in VASP, 2 runs (6 atoms): 208 to 292 s each on 8 vCPUs (AMD EPYC).", "r²SCAN+rVV10 single points of the layers, together and alone, in VASP, 2 runs (6 atoms): 275 to 296 s each on 8 vCPUs (Intel Xeon)."]}